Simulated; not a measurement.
{"series": "Al(Me-amd)(CH3)2* → Al(Me-amd)(CH3)* + CH3* (Me-amd is N,N'-dimethylacetamidinate, C4H9N2), on the clean faces of conductors", "what_changes": "the face", "about": "These values are gathered from the members' own records, and the series may have further members that aren't given here. A pair of members is compared in the methods that have both. The methods disagree on it if two put it in opposite orders, each by more than any stated margin, and it's otherwise too close to tell if one is within that margin. Signs are counted likewise. A percentage is null where the mean size is within the margin. Agreement between methods doesn't show that they're right.", "quantities": [{"quantity": "the reaction's energy, in eV", "methods_and_checks": ["Plane-wave PAW DFT. rev-vdW-DF2 made the structures and vibrations, from starts that learned potentials proposed, and r²SCAN+rVV10, optB88-vdW and RPBE are single points on those structures. optB88-vdW is close kin to rev-vdW-DF2, so their agreement shows little, and RPBE has no dispersion, so it binds large fragments too weakly. A star marks what is adsorbed. Each fragment is alone in its cell on a clean face, where a film that grows is crowded and rough. Energies are electronic, with no zero-point energy unless they say so. Against 9 binding energies of H, O and small molecules on Ru, Rh and Ir, derived from measurements, the mean absolute error was 0.33 eV (29% of the mean size) in rev-vdW-DF2, 0.49 (43%) in r²SCAN+rVV10, 0.33 (29%) in optB88-vdW and 0.29 (25%) in RPBE. In rev-vdW-DF2, all of them were too strong. RPBE's error is mostly that of NH₃ and two alkanes, which it binds too weakly or not at all. In rev-vdW-DF2, 7 differences between them of over 0.2 eV (0.61 on average) were 25% off, and 100% had the right sign. So rev-vdW-DF2 missed our pass mark (0.2 eV and 25%, with differences under 50% off and 85% right in sign). Trends between faces are barely tested. No measured case had a halogen, a precursor or a large ligand, or was on Mo or a compound. In all 26 whole reactions that were checked against tabulated enthalpies (of metal halides, carbonyls and RuO₄), all four methods put the way from the gaseous precursor to the film too far uphill, by a mean 1.6 to 1.9 eV a molecule (47% to 57% of the mean size). Their spread doesn't show this error, and how it's shared among the steps is unknown."], "members": [{"member": "Al₃Sc(111)", "rev-vdW-DF2": -0.21, "r²SCAN+rVV10": -0.26, "optB88-vdW": -0.15}, {"member": "Co(0001)", "rev-vdW-DF2": -0.41, "r²SCAN+rVV10": -0.47, "optB88-vdW": -0.28, "RPBE": -0.37}, {"member": "CoAl(110)", "note": "Al(Me-amd)(CH3)2* is 0.14 eV higher in rev-vdW-DF2 in the lowest pose found with no bond past the usual limit.", "rev-vdW-DF2": -0.33, "r²SCAN+rVV10": -0.36, "RPBE": -0.47}, {"member": "Cu(111)", "rev-vdW-DF2": -0.08, "r²SCAN+rVV10": -0.1, "optB88-vdW": -0.01, "RPBE": -0.4}, {"member": "IrAl(110)", "rev-vdW-DF2": -0.41, "r²SCAN+rVV10": -0.38, "optB88-vdW": -0.43, "RPBE": -0.62}, {"member": "Ni(111)", "rev-vdW-DF2": -0.52, "r²SCAN+rVV10": -0.45, "optB88-vdW": -0.32, "RPBE": -0.12}, {"member": "NiAl(100)", "rev-vdW-DF2": -0.53, "r²SCAN+rVV10": -0.47, "optB88-vdW": -0.59, "RPBE": -0.77}, {"member": "NiAl(110)", "rev-vdW-DF2": 0.05, "r²SCAN+rVV10": -0.1, "optB88-vdW": 0.18, "RPBE": -0.07}, {"member": "Ni₂Al₃(10-11)", "rev-vdW-DF2": -0.7, "r²SCAN+rVV10": -0.71, "optB88-vdW": -0.69, "RPBE": -0.83}, {"member": "Rh(111)", "rev-vdW-DF2": -0.47, "r²SCAN+rVV10": -0.49, "optB88-vdW": -0.33, "RPBE": -0.21}, {"member": "RhAl(110)", "rev-vdW-DF2": -0.31, "r²SCAN+rVV10": -0.37, "optB88-vdW": -0.24, "RPBE": -0.5}, {"member": "Ru(0001)", "note": "Al(Me-amd)(CH3)2* is 0.16 eV higher in rev-vdW-DF2 in the lowest pose found with no bond past the usual limit.", "rev-vdW-DF2": -0.53, "r²SCAN+rVV10": -0.49, "optB88-vdW": -0.54, "RPBE": -0.61}, {"member": "Ru(10-11)", "rev-vdW-DF2": -0.85, "r²SCAN+rVV10": -0.85, "optB88-vdW": -0.78, "RPBE": -0.97}, {"member": "Ru(10-15)", "rev-vdW-DF2": -1.01, "r²SCAN+rVV10": -1.0, "optB88-vdW": -1.09, "RPBE": -1.66}, {"member": "RuAl(100)", "rev-vdW-DF2": 0.14, "r²SCAN+rVV10": 0.48, "optB88-vdW": 0.0, "RPBE": -0.24}, {"member": "RuAl(110)", "rev-vdW-DF2": -0.29, "r²SCAN+rVV10": -0.24, "optB88-vdW": -0.23, "RPBE": -0.51}, {"member": "η₂-CuAl(001)", "rev-vdW-DF2": -0.77, "r²SCAN+rVV10": -0.77, "optB88-vdW": -0.75, "RPBE": -0.87}, {"member": "θ-CuAl₂(001)", "rev-vdW-DF2": -0.12, "r²SCAN+rVV10": 0.08, "optB88-vdW": -0.13, "RPBE": -0.34}, {"member": "θ-CuAl₂(101)", "rev-vdW-DF2": -0.17, "r²SCAN+rVV10": -0.36, "optB88-vdW": -0.11, "RPBE": -0.29}]}, {"quantity": "the barrier, as the rise from the reactants to the highest of them, the top and the products, in eV", "methods_and_checks": ["Plane-wave PAW DFT. rev-vdW-DF2 made the structures and vibrations, from starts that learned potentials proposed, and r²SCAN+rVV10, optB88-vdW and RPBE are single points on those structures. optB88-vdW is close kin to rev-vdW-DF2, so their agreement shows little, and RPBE has no dispersion, so it binds large fragments too weakly. A star marks what is adsorbed. Each fragment is alone in its cell on a clean face, where a film that grows is crowded and rough. Energies are electronic, with no zero-point energy unless they say so. Against 15 barriers of small molecules on Ru, Rh, Ir and NiAl, derived from measurements (three are those of functionals that match molecular beams, one of them RPBE), the mean absolute error was 0.41 eV (46% of the mean size) in rev-vdW-DF2, 0.50 (55%) in r²SCAN+rVV10, 0.35 (39%) in optB88-vdW and 0.16 (18%) in RPBE. On average rev-vdW-DF2 put the 7 from the gas 0.56 eV (77%) too low, the 5 splittings on the surface 0.29 eV (31%) too low and the 3 recombinations 0.28 eV (22%) too high. In rev-vdW-DF2, 29 differences between them of over 0.2 eV (0.87 on average) were 58% off, and 86% had the right sign. So rev-vdW-DF2 missed our pass mark (0.2 eV and 25%, with differences under 50% off and 85% right in sign). RPBE met it. Trends between faces are barely tested. No measured case had a halogen, a precursor or a large ligand, or was on Mo or a silicide. In all 26 whole reactions that were checked against tabulated enthalpies (of metal halides, carbonyls and RuO₄), all four methods put the way from the gaseous precursor to the film too far uphill, by a mean 1.6 to 1.9 eV a molecule (47% to 57% of the mean size). Their spread doesn't show this error, and how it's shared among the steps is unknown."]}]}